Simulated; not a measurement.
{"formula": "LaGa2", "space_group": "P6/mmm", "property": "phonon spectrum", "method": {"name": "harmonic phonons by finite displacements in r²SCAN", "program": "The DFT code for the forces and phonopy 4.13 for the interpolation, with our own scripts for the force constants and sums", "known_error": "In our tests on crystals that r²SCAN makes metals without moments, the entropy at 298 K was typically 2% from the measured one and at worst 13% too low (13 crystals), the highest optical frequency at Γ, without any longitudinal shift, typically 4% and at worst 14% (14), and the zone's boundary wasn't tested."}, "notes": ["The force constants are from frozen waves at 12 distinct wavevectors, on a superlattice that is at least 17 Å across.", "The electrons are smeared by 0.15 eV, which weakens any anomaly that comes from the Fermi surface.", "The sums over the modes are given whether or not the crystal survives to each temperature, and leave out anharmonicity, thermal expansion and the electrons' part.", "The k-points can move a metal's low modes far: in our tests a denser mesh raised one by half in one metal, and made a large imaginary one real in another.", "An instability that the Fermi surface causes between the calculated wavevectors could be missed, as could a weak one to a uniform strain.", "The Debye temperature is that of a Debye spectrum with the same mean frequency, and can lie far from the usual one, which rests on the sound waves.", "The dispersion's lines are in the reciprocal axes of the conventional cell, and run from Γ up to the wave that doubles the primitive cell. A point with * is interpolated, which is least sure for the lowest branches, and can make a real mode imaginary."], "values": {"has_imaginary_modes": false, "highest_frequency_cm-1": 247, "optical_frequencies_at_gamma_cm-1": [60, 114, 122, 122, 246, 246], "frequencies_at_zone_boundary_cm-1": {"A": [36, 86, 86, 99, 99, 110, 130, 247, 247], "L": [74, 76, 94, 98, 100, 108, 175, 212, 234], "M": [75, 88, 90, 96, 98, 105, 182, 205, 241]}, "dispersion_cm-1": {"(ζ, 0, 0)": {"ζ = 0": [0, 0, 0, 60, 114, 122, 122, 246, 246], "ζ = 1/8*": [33, 34, 54, 61, 112, 121, 122, 243, 245], "ζ = 1/4": [61, 61, 66, 90, 108, 117, 131, 234, 243], "ζ = 3/8*": [72, 81, 82, 92, 106, 109, 161, 218, 241], "ζ = 1/2": [75, 88, 90, 96, 98, 105, 182, 205, 241]}, "(ζ, ζ, 0)": {"ζ = 0": [0, 0, 0, 60, 114, 122, 122, 246, 246], "ζ = 1/6*": [68, 68, 68, 96, 108, 117, 134, 229, 242], "ζ = 1/4": [81, 85, 86, 94, 106, 115, 161, 206, 240], "ζ = 1/3*": [89, 89, 90, 90, 103, 116, 182, 182, 240], "ζ = 1/2": [75, 88, 90, 96, 98, 105, 182, 205, 241]}, "(0, 0, ζ)": {"ζ = 0": [0, 0, 0, 60, 114, 122, 122, 246, 246], "ζ = 1/8*": [27, 27, 38, 56, 119, 120, 120, 246, 246], "ζ = 1/4": [48, 53, 53, 72, 115, 115, 129, 246, 246], "ζ = 3/8*": [39, 74, 74, 98, 107, 107, 132, 247, 247], "ζ = 1/2": [36, 86, 86, 99, 99, 110, 130, 247, 247]}}, "density_of_states": {"bin_width_cm-1": 20, "percent_of_modes": [0, 1, 5, 17, 18, 26, 3, 3, 5, 1, 5, 8, 8]}, "mean_frequency_cm-1": 128, "mean_frequency_by_element_cm-1": {"La": 98, "Ga": 143}, "debye_temperature_of_the_mean_frequency_K": 245, "widest_gap_cm-1": 0, "zero_point_energy_meV_per_atom": 23.8, "vibrational_free_energy_meV_per_atom": {"50 K": 23, "100 K": 17, "200 K": -8, "298 K": -44, "600 K": -199, "1000 K": -465}, "vibrational_entropy_J_per_K_mol_atoms": {"50 K": 5.7, "100 K": 16.1, "200 K": 30.8, "298 K": 40.2, "600 K": 57.3, "1000 K": 69.9}, "isochoric_heat_capacity_J_per_K_mol_atoms": {"50 K": 10.9, "100 K": 18.7, "200 K": 23.0, "298 K": 24.0, "600 K": 24.7, "1000 K": 24.9}, "isochoric_specific_heat_at_298_K_J_per_g_K": 0.259, "mean_on_site_force_constant_N_per_m": {"La": 82, "Ga": 103}, "rms_displacement_along_one_axis_at_298_K_Å": {"La": 0.082, "Ga": 0.105}, "rms_displacement_along_one_axis_at_0_K_Å": {"La": 0.036, "Ga": 0.047}, "rms_displacement_by_axis_at_298_K_Å": {"La": {"c": 0.079, "perpendicular to c": 0.084}, "Ga": {"c": 0.145, "perpendicular to c": 0.078}}}, "structure": {"cell": {"a": 4.296, "c": 4.49}, "sites": [["La", "1a", 0, 0, 0], ["Ga", "2d", "1/3", "2/3", 0.5]], "relaxed_in": "r²SCAN", "starting_structure": "a measured one from the Crystallography Open Database"}, "ground_state": {"method": "r²SCAN", "program": "dft", "energy_above_hull_meV_per_atom": 0, "magnetic_order": "none"}, "notes_on_the_results": {"notes": ["The zone's boundary is listed only where a wave doubles the cell. The softest mode there has 100% of its kinetic energy on Ga, and moves the atoms mostly along c. Ga moves furthest.", "The spectrum has no gap wider than 6 cm⁻¹."]}, "run_times": {"this_property": ["r²SCAN single point (3 atoms, 3,072 k-points): 14 s on 4 vCPUs (AMD EPYC).", "r²SCAN single point, 26 runs: from 19 s (3 atoms, 3,072 k-points) to 98 s (12 atoms, 768 k-points) on 16 vCPUs (AMD EPYC), summing to 28 min.", "phonopy, phonon spectrum and thermal properties from given force constants (3 atoms): 2 s on 4 vCPUs (Intel Xeon).", "phonopy, phonon density of states from given force constants (3 atoms): 3 s on 4 vCPUs (Intel Xeon).", "phonopy, phonon dispersion from given force constants (3 atoms): 3 s on 4 vCPUs (Intel Xeon).", "Together these used 7.5 vCPU-hours."]}}